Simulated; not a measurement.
{"formula": "VCrZn4", "space_group": "F-43m", "property": "magnetic ground state among collinear orders", "method": {"name": "r²SCAN", "program": "dft", "known_error": "On metals of V to Ni other than oxides and halides in our tests, it told rightly whether a magnet has a net moment or is an antiferromagnet in 82 of 96, made strong magnets' net moments 14% too large on average, and gave moments to 13 of 22 that have no magnetic order. Its competing phases and elements may have used any of our builds. Put on one zero, their energies agreed within 0.13 meV per atom in nine of ten, but about one magnetic run in fifty ended in another state."}, "notes": ["The moments are spins alone, and a site's is that within a sphere whose radius is about 0.4 of its atom's shortest bond.", "Moments that are too large can reverse the polarisation's sign, as they do in iron.", "r²SCAN puts the magnetic metals Cr, Fe and Co too low in energy beside many of their compounds, so one that has been made can seem unstable, most of all where that element is among its competing phases.", "In our tests r²SCAN made most magnetic metals' net moments too large, a few by over half. A weak moment can be several times too large, and even a large one may not be real."], "caution": "Some of these results are doubtful; see the notes after them.", "values": {"magnetic_order": "ferrimagnetic", "kind_of_order_is_decided_in_this_method": true, "net_moment_μB_per_formula_unit": 0.81, "magnetisation_T": 0.11, "site_moments_μB": {"V": -2.49, "Cr": 3.5}, "spin_polarisation_at_fermi_level_percent": -73, "list_of_orders": [{"order": "the ground state's order (spins opposed in all of the Cr–V pairs at 3.05 Å, none of the V–V pairs at 4.98 Å and none of the Cr–Cr pairs at 4.98 Å)", "energy_meV_per_magnetic_atom": -525}, {"order": "spins opposed in half of the Cr–V pairs at 3.05 Å, 2/3 of the V–V pairs at 4.98 Å and none of the Cr–Cr pairs at 4.98 Å", "energy_meV_per_magnetic_atom": -256}, {"order": "spins opposed in half of the Cr–V pairs at 3.05 Å, none of the V–V pairs at 4.98 Å and 2/3 of the Cr–Cr pairs at 4.98 Å", "energy_meV_per_magnetic_atom": -234}, {"order": "parallel spins", "energy_meV_per_magnetic_atom": 0}]}, "structure": {"cell": {"a": 6.975}, "sites": [["V", "4a", 0, 0, 0], ["Cr", "4c", 0.25, 0.25, 0.25], ["Zn", "16e", 0.625, 0.625, 0.625]], "relaxed_in": "r²SCAN", "starting_structure": "a calculated one from the Alexandria database"}, "ground_state": {"method": "r²SCAN", "program": "dft", "energy_above_hull_meV_per_atom": 16}, "notes_on_the_results": {"notes": ["By their coarse meshes of k-points, the list's energies can be several meV off.", "The polarisation is averaged over about 0.1 eV, and is negative since it favours the minority spin.", "Spins are opposed in all of the Cr–V pairs at 3.02 Å.", "This is the lowest state found from seven collinear starts. The list's distances and energies, per V or Cr atom, are from rougher runs with fewer k-points, on the structure relaxed from parallel spins. With the two compared states relaxed and with the full k-points, this state lies 537 meV per V or Cr atom below parallel spins. The list leaves out further states, from −222 up."]}}